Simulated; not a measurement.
{"formula": "Mg4Ag3Zn2", "space_group": "C2/m", "property": "relaxed structure and formation energy", "method": {"name": "r²SCAN", "program": "dft", "known_error": "On alloys and other crystals with few anions or none in our tests, it missed measured formation enthalpies by 0.05 eV per atom and volumes by 1.5% on average. Its competing phases and elements may have used any of our builds. Put on one zero, their energies agreed within 0.13 meV per atom in nine of ten, but about one magnetic run in fifty ended in another state."}, "notes": ["The hull is built from a list of measured and predicted phases of these elements, in the same method. Most of those were relaxed by a learned potential and then loosely by DFT, which in a few left the potential's cell as it was.", "In our tests the cohesive energies of 22 transition metals missed by 0.4 eV per atom on average, and a compound carries its elements' errors in proportion.", "The states at the Fermi level are averaged over about 0.1 eV.", "A label such as Mg1 counts that element's sites, in the structure's order.", "The formation energy is relative to hcp Mg, fcc Ag and hcp Zn.", "Our list of phases has no other structure of this formula, so none was compared."], "values": {"formation_energy_eV_per_atom": -0.119, "energy_above_hull_meV_per_atom": 77, "cohesive_energy_eV_per_atom": 2.16, "band_gap_eV": 0.0, "states_at_fermi_level_per_eV_per_atom": 0.26, "unenhanced_sommerfeld_coefficient_mJ_per_K2_per_mol_of_atoms": 0.61, "density_g_per_cm3": 5.78, "volume_Å3_per_atom": 17.61, "magnetic_order": "none", "dimensions_of_bonding": 3, "is_polar": false, "nearest_neighbours_Å": {"Ag–Zn": 2.73, "Mg–Ag": 2.79}, "neighbours": {"Mg1": "7 Ag (4 at 2.79 to 2.88 and 3 at 3.25 to 3.30 Å), 3 Zn at 2.81 Å and 4 Mg (1 at 2.93, 2 at 3.24 and 1 at 3.27 Å)", "Mg2": "4 Ag (3 at 2.84 and 1 at 2.90 Å), 4 Zn (2 at 2.85, 1 at 2.86 and 1 at 2.89 Å) and 6 Mg (2 at 3.24, 3 at 3.27 and 1 at 3.31 Å)", "Ag1": "8 Mg (2 at 2.79 and 6 at 2.84 Å) and 6 Zn (4 at 3.29 and 2 at 3.32 Å)", "Ag2": "4 Zn (1 at 2.73, 2 at 3.27 and 1 at 3.32 Å), 3 Ag at 2.80 Å and 7 Mg (4 at 2.87 to 2.90 and 3 at 3.25 to 3.30 Å)", "Zn": "7 Ag (1 at 2.73 and 6 at 3.27 to 3.32 Å) and 7 Mg at 2.81 to 2.89 Å"}, "lowest_mixture_of_other_formulas": [{"formula": "MgAg", "space_group": "Pm-3m", "share_of_atoms": 0.667, "formation_energy_eV_per_atom": -0.211, "structure_is_from": "the Materials Project"}, {"formula": "MgZn2", "space_group": "P6_3/mmc", "share_of_atoms": 0.333, "formation_energy_eV_per_atom": -0.165, "structure_is_from": "the Materials Project"}], "energy_above_that_mixture_meV_per_atom": 77}, "structure": {"cell": {"a": 8.064, "b": 4.616, "c": 8.517, "beta": 90.65}, "sites": [["Mg", "4i", 0.001, 0, 0.3277], ["Mg", "4i", 0.3337, 0, 0.1118], ["Ag", "2a", 0, 0, 0], ["Ag", "4i", 0.3335, 0, 0.4522], ["Zn", "4i", 0.3321, 0, 0.7725]], "relaxed_in": "r²SCAN", "before_relaxation": {"source": "a calculated one from the Alexandria database", "space_group": "C2/m", "cell": {"a": 8.997, "b": 4.357, "c": 8.601, "beta": 103.83}, "sites": [["Mg", "4i", 0.0176, 0, 0.3332], ["Mg", "4i", 0.3398, 0, 0.109], ["Ag", "2a", 0, 0, 0], ["Ag", "4i", 0.338, 0, 0.4445], ["Zn", "4i", 0.3143, 0, 0.7661]]}}, "notes_on_the_results": {"notes": ["DFT reaches this structure both by itself and after a learned potential has taken the relaxation's first steps. No distortion of lower symmetry was looked for, except any that an order of spins or orbitals brings, so the crystal may be unstable against one.", "No lower state came from starting with parallel spins."]}, "run_times": {"relaxation_and_ground_state": ["The learned potential PET-MAD, first guess at the structure, which DFT may not use (9 atoms): 9 s on 4 vCPUs (AMD EPYC).", "r²SCAN single point, 3 runs (9 atoms): from 7 s (243 k-points, light settings) to 22 s (64 k-points, spin-polarised) on 4 vCPUs, summing to 51 s.", "r²SCAN single point, 2 runs (9 atoms, 243 k-points, spin-polarised, light settings): 9 to 10 s each on 16 vCPUs (Intel Xeon).", "r²SCAN relaxation, 5 runs (9 atoms): from 6 s (98 k-points, 6 steps) to 33 s (576 k-points, 6 steps) on 16 vCPUs (Intel Xeon), summing to 97 s.", "r²SCAN relaxation, 4 runs (9 atoms): from 10 s (98 k-points, 5 steps) to 23 s (96 k-points, 7 steps) on 4 vCPUs, summing to 73 s.", "r²SCAN single point with band energies (9 atoms, 300 k-points, bands at 348 k-points): 8 s on 16 vCPUs (AMD EPYC).", "Together these used 42 vCPU-minutes."]}}